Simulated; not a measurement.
{"formula": "Mo5As4", "space_group": "I4/m", "property": "a calculation that gave no result", "of": {"calculation": "a search for hops in a learned potential", "settings": {"ion": "Mo", "by": "vacancy"}}, "method": {"name": "a search for hops in a learned potential, for the crystal as relaxed in r²SCAN", "program": "UPET 0.3.1, and the DFT code"}, "caution": "The crystal's structure or ground state is in some doubt; see the notes after the results.", "structure": {"cell": {"a": 9.619, "c": 3.296}, "sites": [["Mo", "2a", 0, 0, 0], ["Mo", "8h", 0.2989, 0.38, 0], ["As", "8h", 0.0579, 0.2847, 0]], "relaxed_in": "r²SCAN", "starting_structure": "a calculated one from the Materials Project"}, "ground_state": {"method": "r²SCAN", "program": "dft", "energy_above_hull_meV_per_atom": 0, "magnetic_order": "none"}, "notes_on_the_results": {"notes": ["No barrier is given for Mo by vacancies in all three directions, since the lowest path that was found between Mo's own sites needs a hop of 3.14 Å, while As's lie 2.49 Å from them, so that a cycle of jumps through those, which isn't tried, may be lower. So DFT had no sound path to calculate. The search ran in the learned potential PET-MAD, in a supercell of 45 atoms that repeats every 9.6 Å, with the crystal's lattice held. The vacancy and its saddles were then relaxed again in a cell of 270 atoms (17.3 Å), whose energies are given. The vacancy is lowest at Mo2. It is 0.75 eV higher at Mo1. Energies are counted from the vacancy's lowest form. The vacancy's lowest hops are one from Mo2 to Mo1, of 2.79 Å, with its saddle at 2.50 eV; one from Mo2 to Mo2, of 3.14 Å, at 3.02 eV; one from Mo2 to Mo2, of 3.30 Å along c, at 3.36 eV. Of 6 candidate hops, 3 were followed to a saddle. The search dropped 2 of the 6 beforehand, for lying over about 5 eV halfway or for sliding to another resting place. As the potential relaxes them, without DFT, the hops that it followed to a saddle cross the crystal in all three directions at 3.02 eV, which fails a check and may be far off. That figure doesn't count as a value. Every barrier, place, length and energy here, but the perfect crystal's, comes from structures that the learned potential relaxed and DFT didn't. In the supercell the potential has 2.48 eV for the saddle that limits its own easiest path, and on the same structures, with no atom moved, a second potential, PET-OMat, has 2.53 eV.", "The remaining notes are on the crystal's structure and ground state.", "Learned potentials relaxed some other structures of this formula and put them higher, and DFT didn't calculate them, so one may still be lower."]}, "run_times": {"this_calculation": ["The learned potential PET-MAD, relaxations and nudged elastic bands for a vacancy's hops, then single points of the smaller cell in PET-OMat (44 atoms, at least 3 paths, minima and saddles relaxed again with 269 atoms): 2.0 min on 16 vCPUs (AMD EPYC)."]}}